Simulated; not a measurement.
{"formula": "Cd4MnSe5", "space_group": "I-4", "property": "refractive index and optical absorption", "method": {"name": "r²SCAN+rVV10 by independent particles, moved to HSE06's gap, without excitons, local fields, phonons or spin–orbit coupling", "program": "dft", "known_error": "We have no test on magnets, and in our tests on 54 other crystals with direct gaps over 1.2 eV, it missed the refractive index measured below the gap by 3% on average."}, "notes": ["In a magnet one shift for all transitions is crude, and those within an ion's own shell, which colour many such crystals, are missing.", "The onsets share the error of HSE06's gap. In our tests on eight chalcogenides of divalent manganese, HSE06 missed the measured gap by 0.3 eV on average, and was about 1 eV too narrow in the one oxide.", "The remaining notes are on the crystal's structure and ground state.", "Without a U, the gap in r²SCAN+rVV10 of a compound with moments on an open d shell can be several times too narrow.", "r²SCAN+rVV10 can choose the wrong magnetic order, or give one to a crystal that really has none."], "values": {"refractive_index_at_long_wavelengths": 2.45, "electronic_permittivity": 6.0, "refractive_index_at_589_nm": 2.71, "refractive_index_at_589_nm_by_polarisation": {"across c": 2.71, "along c": 2.72}, "birefringence_at_long_wavelengths": 0.002, "birefringence_at_589_nm": 0.012, "abbe_number": null, "onset_of_direct_absorption_at_1_per_μm_eV": 1.84, "onset_above_band_gap_eV": 0.02, "onset_of_direct_absorption_at_10_per_μm_eV": 3.06, "direct_absorption_at_589_nm_per_μm": 4.3, "efficiency_of_an_ideal_solar_cell_0.5_μm_thick_by_direct_absorption_percent": 25.6}, "structure": {"cell": {"a": 9.559, "c": 6.05}, "sites": [["Cd", "8g", 0.1006, 0.2977, 0.5007], ["Mn", "2a", 0, 0, 0], ["Se", "2c", 0, 0.5, 0.25], ["Se", "8g", 0.0961, 0.8062, 0.7599]], "relaxed_in": "r²SCAN+rVV10", "starting_structure": "a calculated one, made by putting other elements into a structure from the Materials Project or the Crystallography Open Database and relaxing it with the learned potential PET-OMat"}, "ground_state": {"method": "r²SCAN+rVV10", "program": "dft", "energy_above_hull_meV_per_atom": 9, "magnetic_order": "antiferromagnetic"}, "notes_on_the_results": {"notes": ["Every transition is moved up by 0.60 eV, which makes the least direct gap 1.82 eV, as in HSE06. That is also its band gap.", "The transition across r²SCAN+rVV10's least direct gap is allowed: its Kane energy 2|p|²/m is 7.34 eV, as a mean over polarisations (7.3 across c and 7.4 along c). That is summed over the 3 transitions within about 0.03 eV of the lowest.", "The polarisations' onsets lie close together: their spread, from where one reaches 1 per μm to where all do, is 0.01 eV.", "Up to 9 eV, the mean ε₂, smoothed by 0.1 eV, has peaks of 7.1 at 5.1 eV, 8.6 at 6.5 eV and 7.2 at 7.8 eV.", "Light of 589 nm lies above the direct gap, so the index there is the real part of a complex one, which we haven't tested and which can change fast with the wavelength. The mean index doesn't rise from 656 nm to 486, where it is 2.76 and 2.69, so it has no Abbe number.", "Sunlight (AM1.5G) offers 19.2 mA/cm² above the band gap of 1.82 eV, of which a film 500 nm thick on a mirror, with no reflection at its front, absorbs 18.4. With only the radiative loss of a perfect absorber with that gap, a film's efficiency would be 25.6%."]}, "run_times": {"this_property": ["HSE06 single point (20 atoms, 16 k-points, spin-polarised): 98 s on 16 vCPUs (Intel Xeon).", "r²SCAN+rVV10 single point with independent-particle optics (20 atoms, 80 k-points, 20-point k-mesh for the optics, 284 bands, k·p interpolation between the k-points, spin-polarised): 2.5 min on 16 vCPUs (Intel Xeon).", "r²SCAN+rVV10 single point with independent-particle optics (20 atoms, 80 k-points, 1 k-point for the optics, 41 empty bands, spin-polarised): 95 s on 16 vCPUs (Intel Xeon).", "Together these used 92 vCPU-minutes."]}}